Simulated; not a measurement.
{"reaction": "[Mn(NH₃)₄(H₂O)₂]³⁺ + e⁻ ⇌ [Mn(NH₃)₄(H₂O)₂]²⁺", "what": "Reduction of Mn(III) with 4 × ammonia, at a net charge of +3, to Mn(II), with no proton", "ligand": {"name": "ammonia", "as_a_neutral_molecule": "NH₃", "SMILES_without_its_movable_protons,_and_with_its_donors_numbered": "[NH3:1]"}, "about": "An equilibrium in water at 25 °C and infinite dilution, of the sort that decides what wet etches, cleans and polishes dissolve and keep in solution. A complex here has one central atom, and is given in its lowest form found, with whatever number of bound waters that has. Ions and ligands are crossed to fill series, so many of these species would really precipitate, polymerise or react further, or form too slowly to be seen, and none of that is considered.", "series": ["Reduction of M(III) with 4 × ammonia, at a net charge of +3, to M(II), with no proton", "Reduction of Mn(III) with 4 × L, at a net charge of +3, to Mn(II), with no proton", "Reduction of Mn(III) with n × ammonia, at a net charge of +3, to Mn(II), with no proton", "Reduction of Mn(III) with 4 × ammonia, at a net charge of q, to Mn(II), with no proton"], "method": {"solvent": "There are two models of the water, both inside a continuum. The fuller one gives each solute 12 explicit outer waters, beyond any that are bound to its centre. The other has no outer waters. The continuum has no hydrogen bonds, and hydrates small or highly charged ions too weakly, so without outer waters a reaction that neutralises charge is often too favourable by many powers of ten.", "structures": "The learned potential OrbMol-v2, with a cheap continuum and corrections from DFT, searched the number of bound waters, the donors, the protons' places, the shape and the conformation. The lowest forms were then relaxed in B3LYP-D4 by PySCF, in C-PCM water with SMD's radii, with def2-SVP on H to F, def2-TZVP on heavier atoms (less the main groups' f functions), and diffuse functions on N, chalcogens and halogens. They were ranked by their free energy in ωB97M-V, the main method, less 8 kJ/mol for each bound water, which is our estimate of its gain from outer waters. The lowest was given outer waters, as were any close second and any likely form with one or two more bound waters, which may last only among outer ones. The lowest of those was then taken, by that method and the potential's vibrations, or by DFT's own where those were in doubt. It's used in every method. The model with no outer waters uses the form from which that cluster was begun, which needn't be its own lowest. Except under its clusters, a species is described below as it is with no outer waters.", "outer_waters": "The learned potential searched about 250 arrangements of the outer waters on that form, and B3LYP-D4 relaxed the whole of the likeliest cluster in which the solute keeps its protons and ligands. Its vibrations are from one-sided differences of DFT's forces, less the potential's estimate of their anharmonic error. A solute X has the chemical potential of X(H₂O)₁₂, less that of (H₂O)₁₂ at a twelfth of the liquid's concentration. One minimum so stands for the liquid's many arrangements. Bound waters may come off as it relaxes, which leaves more than 12 outer ones, and those further ones are subtracted at water's own chemical potential. The solute's conformation isn't searched again among the waters, so it may keep an inner hydrogen bond that they would really open. A free ligand, or an ion with only water's ligands, usually has the mean of two or three independent searches. Any CCSD(T) value with outer waters is ωB97M-V's, plus what CCSD(T) changes in the reaction without them, in which each proton is for this counted as H₃O⁺ less H₂O. There is none if a species has another form among the waters.", "free_energies": "All methods share the terms for nuclear motion: a rigid rotor with B3LYP-D4's unscaled harmonic vibrations, from differences of its forces, with Grimme's free-rotor entropy for modes under about 100 cm⁻¹. Small imaginary wavenumbers, which waters' nearly free turns often give, count as real. The terms include the spin's multiplicity and the symmetry number, which for a complex and its clusters is that of its donors on the nearest ideal polyhedron, halved if it's chiral and its ligand isn't. A linear complex has the whole molecule's, if that is larger. Other forms, conformers and orbital degeneracy aren't counted. Solutes are at 1 mol/L, and water is the pure liquid.", "stand_ins": "So it searched again, with a closed-shell element standing in for the centre, for the forms of [Mn(NH₃)₄(H₂O)₂]³⁺. DFT relaxed both results with the real element, and the second was taken if it was clearly lower or a new form.", "energies": "Final energies are single points by PySCF, in the def2-TZVPD basis with density fitting, in SMD's continuum of water at 25 °C, with SMD18's radii for Br and I and at least 2 Å for each metal. Elements past Kr have def2's scalar-relativistic core potentials, and there is no other relativity, no spin–orbit coupling and no counterpoise correction. The second continuum is C-PCM, with 1.2 times the van der Waals radii (1.32 Å for H, and at least 2.4 Å for metals) and no surface tensions. The values in a vacuum are on the same structures. There most ions with two or more negative charges don't bind their last electrons, which only the basis holds in. Open shells are unrestricted. Several fillings of the centre's open shell were tried where its levels lie close.", "water": "With outer waters, a water molecule's chemical potential is the step from (H₂O)₁₂ to (H₂O)₁₃, by the means of about 16 searches of each. Without them, it's that of one molecule in the continuum, at 55.34 mol/L.", "protons": "With outer waters, the proton's chemical potential is calculated, as the step from (H₂O)₁₂ to H⁺(H₂O)₁₂. Without them it isn't calculated: its hydration free energy is −1112.5 kJ/mol, which Tissandier and colleagues derived from measurements (as given by Kelly, Cramer and Truhlar, J. Phys. Chem. B 111, 408).", "electrons": "The electron is at the standard hydrogen electrode, with H₂ gas at 1 bar calculated in the same method.", "properties": "Charges, spins and Wiberg's bond orders are of ωB97M-V's orbitals in SMD, in intrinsic atomic orbitals that are built on the free atoms' Hartree–Fock orbitals. The frontier levels are that calculation's too, where the lowest empty one is often a diffuse state, and the dipole is about the centre of mass.", "tests": "Of 464 species that were searched again with twice the starts, 13 came out over 14 kJ/mol lower with outer waters, which is 2.5 powers of ten in a constant, and 13 as much higher. The largest fall was 25 kJ/mol. Of 925 searches of outer waters on ions that had several, 1 ended over 25 kJ/mol above their middle one, or the lower of two. Such a stray is left out, but wouldn't be noticed in a complex with a ligand, which nearly always has only one. In 189 reactions with no outer waters, ωB97M-V/def2-QZVPPD was 2.9 kJ/mol from the main method on average (4.2% of their free energies' mean size). In 189 reactions with no outer waters, ωB97M-V by Psi4 was 0.9 kJ/mol from the main method on average (1.3% of their free energies' mean size).", "runs": "The runs below include those on rival forms, whose warnings needn't apply to the forms that are used."}, "results": [{"model": "with 12 outer waters", "equation": "[Mn(NH₃)₄(H₂O)₂]³⁺ + e⁻ ⇌ [Mn(NH₃)₄(H₂O)₂]²⁺", "known_error": "Against 76 potentials that were measured, or follow from measured constants, ωB97M-V's values with 12 outer waters were 0.20 V off on average (34% of their mean size), with a mean error of +0.12. The other methods' average misses were: PBE0-D3(BJ) 0.19, r²SCAN-D4 0.31, CCSD(T) 0.08 (on 12). Between like-charged cases that differ only in the ion or the ligand, the 104 changes were off by 35% of their measured mean size, and 96% of the 83 of 0.2 V or more had the right sign. Within one oxidation state, the 46 changes were off by 14% of their measured mean size, and 100% of the 35 of 0.2 V or more had the right sign. The check of ωB97M-V, whose marks were 0.3 V, 50% and 85%, was passed. For the 11 with this case's charges, the mean error was +0.10, with a standard deviation of 0.11. For the 7 with this ion, the mean error was +0.19, with a standard deviation of 0.16. For the 5 with this ligand, the mean error was +0.09, with a standard deviation of 0.03.", "scatter": "Independent searches of one solute's outer waters scatter by about 6 kJ/mol, which here is a standard deviation of about 0.08 in the value.", "standard potential against the hydrogen electrode, in V": {"ωB97M-V": 1.01, "PBE0-D3(BJ)": 0.92, "r²SCAN-D4": 0.47}, "agreement": "The 3 methods agree in sign, and span 0.54, or 53% of ωB97M-V's value. They share the structures and the model of the water, whose errors aren't in that spread."}, {"model": "with no outer waters", "equation": "[Mn(NH₃)₄(H₂O)₂]³⁺ + e⁻ ⇌ [Mn(NH₃)₄(H₂O)₂]²⁺", "known_error": "Against 76 potentials that were measured, or follow from measured constants, ωB97M-V's values with no outer waters were 0.47 V off on average (83% of their mean size), with a mean error of +0.43. The other methods' average misses were: PBE0-D3(BJ) 0.36, r²SCAN-D4 0.27, LC-ωPBE-D3(BJ) 0.44, CCSD(T) 0.29 (on 12). Between like-charged cases that differ only in the ion or the ligand, the 104 changes were off by 29% of their measured mean size, and 99% of the 83 of 0.2 V or more had the right sign. Within one oxidation state, the 46 changes were off by 18% of their measured mean size, and 100% of the 35 of 0.2 V or more had the right sign. The check of ωB97M-V, whose marks were 0.3 V, 50% and 85%, was missed. For the 11 with this case's charges, the mean error was +0.71, with a standard deviation of 0.29. For the 7 with this ion, the mean error was +0.57, with a standard deviation of 0.27. For the 5 with this ligand, the mean error was +0.44, with a standard deviation of 0.12.", "standard potential against the hydrogen electrode, in V": {"ωB97M-V": 1.33, "PBE0-D3(BJ)": 1.02, "r²SCAN-D4": 0.62, "LC-ωPBE-D3(BJ)": 1.04}, "agreement": "The 4 methods agree in sign, and span 0.71, or 53% of ωB97M-V's value. They share the structures and the model of the water, whose errors aren't in that spread.", "in_another_continuum": {"ωB97M-V in C-PCM": 1.63}}], "free_energy's_parts_kJ_per_mol, with H₂ as the reductant": {"ωB97M-V energy in a vacuum": -12.6, "ωB97M-V SMD solvation": 1046.6, "the protons' cited hydration": -1112.5, "B3LYP-D4 nuclear motion, with spin and symmetry": -49.7, "total with no outer waters": -128.2, "ωB97M-V change to the model with outer waters": 30.5, "total with 12 outer waters": -97.7}, "species": [{"species": "[Mn(NH₃)₄(H₂O)₂]³⁺", "spin": "quintet", "spins_tried": ["quintet"], "ωB97M-V_⟨S²⟩": 6.053, "coordination_number": 6, "shape": "octahedral", "opposite_each_other": ["H₂O and H₂O", "NH₃ and NH₃", "NH₃ and NH₃"], "bonds_to_the_centre": [{"donor": "NH₃", "B3LYP-D4_lengths_Å": [2.044, 2.045, 2.046, 2.046], "ωB97M-V_bond_orders": [0.38, 0.38, 0.38, 0.38]}, {"donor": "H₂O", "B3LYP-D4_lengths_Å": [2.233, 2.238], "ωB97M-V_bond_orders": [0.16, 0.16]}], "ωB97M-V_charges_e": {"Mn": 1.67, "NH₃, on average": 0.28, "H₂O, on average": 0.09}, "ωB97M-V_spin_on_the_centre": 4.03, "most_positive_proton": {"on": "O", "ωB97M-V_charge_e": 0.439, "B3LYP-D4_bond_length_Å": 0.971}, "ωB97M-V_levels_eV": {"highest filled": -11.078, "lowest empty": -1.785}, "ωB97M-V_dipole_D": 1.39, "ωB97M-V_SMD_solvation_energy_kJ_per_mol": -1847.3, "B3LYP-D4_zero_point_energy_kJ_per_mol": 537.0, "symmetry_number": 8, "searched": {"relaxations by the learned potential": 440, "constitutions ranked by DFT": 12, "forms that DFT began to relax": 18}, "B3LYP-D4_harmonic_wavenumbers_cm⁻¹": "14i 45 54 78 85 93 109 123 128 154 164 170 214 230 255 258 275 344 366 373 443 480 482 570 587 677 681 689 697 707 742 745 757 1270 1280 1283 1295 1562 1566 1568 1569 1572 1578 1581 1588 1590 1605 3423 3423 3424 3430 3529 3531 3531 3532 3533 3534 3534 3536 3742 3743 3817 3820", "B3LYP-D4_atoms_Å": "Mn 0.000 0.000 0.000; N 1.531 -1.235 -0.562; H 1.428 -2.183 -0.181; H 1.590 -1.334 -1.582; H 2.435 -0.873 -0.237; N -0.242 -1.036 1.746; H 0.595 -1.561 2.023; H -1.010 -1.713 1.663; H -0.471 -0.414 2.529; N 0.280 1.148 -1.670; H 1.244 1.108 -2.021; H -0.332 0.833 -2.432; H 0.070 2.138 -1.499; N -1.618 1.147 0.494; H -1.330 1.948 1.067; H -2.319 0.623 1.030; H -2.100 1.521 -0.331; O 1.381 1.378 1.097; O -1.322 -1.383 -1.153; H 2.066 1.852 0.595; H 1.829 1.054 1.896; H -1.346 -2.315 -0.879; H -2.247 -1.134 -1.313", "its_clusters_with_outer_waters": [{"hydrogen_bonds_given_to_the_outer_waters": 12, "hydrogen_bonds_taken_from_them": 1, "ωB97M-V_charge_on_them_e": 0.53, "B3LYP-D4_bonds_to_the_centre_Å": {"NH₃": [2.037, 2.045, 2.046, 2.05], "H₂O": [2.177, 2.293]}, "ωB97M-V_chemical_potential_less_that_with_no_outer_waters_kJ_per_mol": -19.3}], "the_first_cluster's_B3LYP-D4_atoms_Å": "Mn 0.000 0.000 0.000; N 1.758 -0.977 -0.368; H 1.750 -1.911 0.070; H 1.923 -1.107 -1.377; H 2.554 -0.458 0.015; N -0.092 -0.887 1.846; H 0.294 -1.842 1.798; H -1.050 -0.965 2.197; H 0.453 -0.355 2.541; N 0.255 1.015 -1.747; H 1.228 1.339 -1.816; H 0.050 0.438 -2.572; H -0.347 1.848 -1.818; N -1.772 0.943 0.397; H -1.648 1.644 1.134; H -2.503 0.280 0.709; H -2.149 1.435 -0.417; O 1.122 1.793 0.887; O -1.084 -1.694 -0.835; H 1.933 1.961 0.347; H 1.412 1.636 1.819; H -0.613 -2.375 -1.377; H -1.971 -1.547 -1.251; O -0.543 3.981 0.461; H 0.104 3.262 0.649; H -0.026 4.801 0.468; O -2.793 1.030 -3.283; H -1.992 0.633 -3.688; H -2.467 1.795 -2.765; O -3.530 -1.113 -1.822; H -3.336 -0.294 -2.353; H -3.939 -1.742 -2.435; O -1.663 -2.846 -4.309; H -1.558 -3.353 -5.127; H -1.029 -3.248 -3.672; O 0.234 -3.468 -2.402; H 0.982 -2.908 -2.727; H 0.622 -4.288 -2.063; O 1.879 -1.504 -3.307; H 1.144 -1.062 -3.790; H 2.585 -1.639 -3.957; O -0.511 -0.383 -4.313; H -0.382 -0.061 -5.218; H -0.965 -1.263 -4.402; O 1.218 -3.459 1.162; H 1.823 -3.949 1.741; H 0.643 -4.134 0.770; O -1.701 3.299 -1.919; H -1.307 3.631 -1.072; H -1.487 3.970 -2.585; O 3.042 2.074 -1.013; H 3.401 2.957 -1.193; H 3.819 1.495 -0.961; O 1.646 1.035 3.443; H 2.557 0.800 3.681; H 1.336 1.606 4.164; O -3.921 -0.996 0.909; H -4.770 -0.605 1.163; H -3.953 -1.067 -0.072"}, {"species": "[Mn(NH₃)₄(H₂O)₂]²⁺", "spin": "sextet", "spins_tried": ["sextet"], "ωB97M-V_⟨S²⟩": 8.752, "coordination_number": 6, "shape": "octahedral", "opposite_each_other": ["H₂O and NH₃", "H₂O and NH₃", "NH₃ and NH₃"], "bonds_to_the_centre": [{"donor": "NH₃", "B3LYP-D4_lengths_Å": [2.257, 2.26, 2.261, 2.262], "ωB97M-V_bond_orders": [0.19, 0.19, 0.19, 0.18]}, {"donor": "H₂O", "B3LYP-D4_lengths_Å": [2.321, 2.326], "ωB97M-V_bond_orders": [0.12, 0.12]}], "ωB97M-V_charges_e": {"Mn": 1.42, "NH₃, on average": 0.11, "H₂O, on average": 0.07}, "ωB97M-V_spin_on_the_centre": 4.81, "most_positive_proton": {"on": "O", "ωB97M-V_charge_e": 0.427, "B3LYP-D4_bond_length_Å": 0.97}, "ωB97M-V_levels_eV": {"highest filled": -8.68, "lowest empty": 0.507}, "ωB97M-V_dipole_D": 2.85, "ωB97M-V_SMD_solvation_energy_kJ_per_mol": -800.7, "B3LYP-D4_zero_point_energy_kJ_per_mol": 516.5, "symmetry_number": 2, "searched": {"relaxations by the learned potential": 440, "constitutions ranked by DFT": 12, "forms that DFT began to relax": 10}, "other_forms": [{"form": "[Mn(NH₃)₄(H₂O)]²⁺", "spin": "sextet", "shape": "trigonal bipyramidal", "donors": {"NH₃": 4, "H₂O": 1}, "free_energy_above_it_with_no_outer_waters_kJ_per_mol": {"ωB97M-V": 4.2, "PBE0-D3(BJ)": -0.5, "r²SCAN-D4": 2.7, "LC-ωPBE-D3(BJ)": -2.4}}, {"form": "[Mn(NH₃)₄]²⁺", "spin": "sextet", "shape": "tetrahedral", "donors": {"NH₃": 4}, "free_energy_above_it_with_no_outer_waters_kJ_per_mol": {"ωB97M-V": 15.1, "PBE0-D3(BJ)": 6.4, "r²SCAN-D4": 13.8, "LC-ωPBE-D3(BJ)": 2.3}}], "B3LYP-D4_harmonic_wavenumbers_cm⁻¹": "75i 26i 34 39 47 66 78 83 103 107 109 114 119 125 134 197 209 280 297 314 321 325 328 440 443 454 460 478 484 493 500 512 516 1170 1172 1172 1174 1578 1583 1587 1587 1588 1588 1589 1590 1591 1591 3449 3449 3450 3451 3560 3560 3561 3562 3562 3562 3564 3564 3758 3759 3836 3836", "B3LYP-D4_atoms_Å": "Mn 0.000 0.000 0.000; N -1.618 -1.577 -0.058; H -2.389 -1.318 -0.679; H -1.277 -2.483 -0.388; H -2.034 -1.742 0.863; N -1.274 1.616 -0.928; H -2.257 1.343 -1.018; H -1.266 2.482 -0.381; H -0.959 1.868 -1.868; N 0.870 -0.733 -1.955; H 0.154 -1.095 -2.591; H 1.543 -1.492 -1.819; H 1.365 0.001 -2.468; N 1.751 1.391 0.336; H 1.688 1.893 1.226; H 2.650 0.900 0.347; H 1.823 2.105 -0.393; O 1.222 -1.495 1.289; O -0.857 0.597 2.079; H 0.864 -2.392 1.385; H 2.149 -1.622 1.030; H -0.195 0.820 2.753; H -1.482 1.339 2.087", "its_clusters_with_outer_waters": [{"hydrogen_bonds_given_to_the_outer_waters": 6, "hydrogen_bonds_taken_from_them": 1, "ωB97M-V_charge_on_them_e": 0.29, "B3LYP-D4_bonds_to_the_centre_Å": {"NH₃": [2.258, 2.268, 2.276, 2.277], "H₂O": [2.296, 2.315]}, "ωB97M-V_chemical_potential_less_that_with_no_outer_waters_kJ_per_mol": 4.1}], "the_first_cluster's_B3LYP-D4_atoms_Å": "Mn 0.000 0.000 0.000; N -1.835 -1.280 -0.306; H -2.683 -0.720 -0.421; H -1.763 -1.877 -1.132; H -2.012 -1.903 0.484; N -1.095 1.934 -0.498; H -1.827 2.143 0.185; H -0.476 2.748 -0.517; H -1.553 1.901 -1.412; N 0.658 -0.236 -2.166; H -0.139 -0.252 -2.808; H 1.191 -1.094 -2.343; H 1.251 0.541 -2.468; N 2.002 0.943 0.498; H 2.126 1.130 1.496; H 2.758 0.309 0.220; H 2.164 1.830 0.015; O 1.016 -1.971 0.664; O -0.646 0.409 2.165; H 0.694 -2.754 0.144; H 1.980 -1.905 0.440; H -0.384 -0.363 2.710; H -1.635 0.421 2.209; O -3.359 0.238 2.220; H -3.869 0.730 2.905; H -3.792 0.428 1.357; O 5.530 -3.232 0.891; H 6.165 -3.633 0.277; H 5.176 -3.983 1.394; O -2.724 -2.404 2.792; H -1.757 -2.356 2.956; H -2.995 -1.479 2.588; O 0.032 -2.095 3.159; H 0.526 -2.171 2.303; H 0.624 -2.415 3.856; O 1.138 -6.410 0.425; H 2.103 -6.509 0.428; H 0.893 -6.404 1.364; O -2.311 -4.513 -1.404; H -2.708 -3.862 -2.002; H -2.779 -4.390 -0.539; O -4.553 0.789 -0.220; H -4.991 0.064 -0.693; H -4.009 1.228 -0.892; O 0.325 -4.093 -0.846; H -0.627 -4.220 -1.086; H 0.608 -4.925 -0.398; O 3.530 -1.715 -0.322; H 4.233 -2.282 0.066; H 3.227 -2.177 -1.137; O -3.505 -4.321 1.034; H -3.221 -3.595 1.650; H -4.472 -4.264 1.004; O 2.216 -2.929 -2.439; H 1.526 -3.445 -1.954; H 2.600 -3.539 -3.085; O -4.786 1.603 4.155; H -4.306 2.371 4.504; H -4.968 1.057 4.937"}], "run_times": ["a search by a learned potential (OrbMol-v2, with a cheap continuum), with single points and forces by B3LYP-D4 in C-PCM water in PySCF, 2 runs (26 atoms): 224 to 288 s each on 16 vCPUs (AMD EPYC).", "relaxation of the likeliest forms by B3LYP-D4 in C-PCM water, in PySCF, 4 runs (20 to 26 atoms): 39 to 812 s each on 8 vCPUs (AMD EPYC).", "a search by a learned potential (OrbMol-v2, with a cheap continuum and a closed-shell stand-in for the centre), with single points and forces by B3LYP-D4 in C-PCM water in PySCF (23 atoms): 297 s on 16 vCPUs (AMD EPYC).", "a search by a learned potential (OrbMol-v2, with a cheap continuum), with single points by B3LYP-D4 in C-PCM water in PySCF (3 atoms): 18 s on 8 vCPUs (AMD EPYC).", "relaxation of the likeliest forms by B3LYP-D4 in C-PCM water, in PySCF (3 atoms): 17 s on 4 vCPUs (AMD EPYC).", "vibrations by B3LYP-D4 in C-PCM water, in PySCF, 2 runs (2 to 3 atoms): 5 to 7 s each on 4 vCPUs (AMD EPYC).", "def2-TZVPD single points in PySCF, in four functionals in SMD water, and in ωB97M-V also in C-PCM and a vacuum, 8 runs (2 to 23 atoms): 5 to 782 s each on 4 vCPUs (AMD EPYC, Intel Xeon).", "vibrations by B3LYP-D4 in C-PCM water, in PySCF, 4 runs (17 to 23 atoms): 214 to 882 s each on 16 vCPUs (AMD EPYC).", "a search of outer waters by a learned potential (OrbMol-v2, with a cheap continuum), 2 runs (59 atoms): 703 to 733 s each on 32 vCPUs (Intel Xeon).", "relaxation with outer waters by B3LYP-D4 in C-PCM water, in PySCF, 2 runs (59 atoms): 1,265 to 1,338 s each on 16 vCPUs (AMD EPYC, Intel Xeon).", "vibrations with outer waters by B3LYP-D4 in C-PCM water, in PySCF, 8 runs (59 atoms): 1,615 to 2,350 s each on 32 vCPUs (AMD EPYC, Intel Xeon).", "def2-TZVPD single points in PySCF, in three functionals in SMD water, 2 runs (59 atoms): 1,248 to 1,482 s each on 16 vCPUs (AMD EPYC, Intel Xeon).", "a search by a learned potential (OrbMol-v2, with a cheap continuum), with single points by B3LYP-D4 in C-PCM water in PySCF (26 atoms): 157 s on 16 vCPUs (AMD EPYC).", "relaxation by B3LYP-D4 in C-PCM water, in PySCF (2 atoms): 17 s on 4 vCPUs (AMD EPYC)."]}